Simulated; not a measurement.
{"formula": "Pt5GaP", "space_group": "P4/mmm", "property": "core-level shift in X-ray photoemission", "of": {"line": "Pt 4f", "reference": "platinum, in space group 225"}, "method": {"name": "r²SCAN without spin–orbit coupling, with a core electron lifted to the Fermi level on one atom in a supercell of 28 atoms, and the valence electrons relaxed (ΔSCF). Our own script subtracts the reference crystal's result", "program": "VASP 6.6.1", "known_error": "In our tests on 43 lines of metals it missed the measured shifts by 0.3 eV on average, and Pd's and Pt's in intermetallics were about 0.6 too high."}, "notes": ["The sites of Pt are numbered as the structure lists them, and a value without a site is the mean over its atoms.", "A positive shift is a higher binding energy than the reference's. The initial-state part is from the level's depth in the ground state, and the screening part is positive where the hole is screened less well than in the reference. Satellites, vibrations and surfaces are left out.", "The level's depth is from the crystal's own cell, and the screening part from two runs of the supercell with the same settings, with the hole and without. There the hole's atom is a species of its own, and the others may have softer PAW files.", "The reference was calculated at its measured structure."], "values": {"binding_energy_from_the_fermi_level_eV": 71.97, "binding_energy_shift_eV": 0.9, "initial_state_part_eV": 0.27, "screening_part_eV": 0.63, "binding_energy_from_the_fermi_level_by_site_eV": {"Pt1": 71.61, "Pt2": 72.07}, "binding_energy_shift_by_site_eV": {"Pt1": 0.54, "Pt2": 1.0}, "initial_state_part_by_site_eV": {"Pt1": -0.07, "Pt2": 0.36}, "screening_part_by_site_eV": {"Pt1": 0.6, "Pt2": 0.64}, "counted_from": "the Fermi level", "reference_counted_from": "the Fermi level"}, "structure": {"cell": {"a": 3.913, "c": 6.888}, "sites": [["Pt", "1a", 0, 0, 0], ["Pt", "4i", 0, 0.5, 0.2903], ["Ga", "1c", 0.5, 0.5, 0], ["P", "1b", 0, 0, 0.5]], "relaxed_in": "r²SCAN", "starting_structure": "a calculated one from the Materials Project"}, "ground_state": {"method": "r²SCAN", "program": "our DFT code", "energy_above_hull_meV_per_atom": 0, "magnetic_order": "none"}, "run_times": {"this_property": ["VASP, r²SCAN ground state with its core levels, 2 runs: 17 s (1 atom, 24×24×24 k-mesh) and 1.8 min (7 atoms, 810 k-points) on 16 vCPUs (AMD EPYC).", "VASP, r²SCAN ΔSCF core-level binding energy from a ground state and a core-hole run, 3 runs: from 2.5 min to 5.9 min (both of those: 28 atoms, 75 k-points) on 16 vCPUs (AMD EPYC), summing to 13 min.", "Together these used 4.1 vCPU-hours.", "Its runs, timed or not, include those on its reference."]}}